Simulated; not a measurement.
{"formula": "AgInSbSe4", "space_group": "Imma", "property": "band gap", "method": {"name": "HSE06, without phonons or spin–orbit coupling, but for the values that name the coupling", "program": "dft", "known_error": "In our tests HSE06 closed several narrow gaps, of up to 0.3 eV, and an optical one of 0.75 eV. A zero can also be false where the real crystal has a lower symmetry."}, "notes": ["The calculation keeps the crystal's symmetry, so it could miss a gap that needs orbitals or charges to order, or atoms to pair."], "values": {"band_gap_eV": 0.0, "band_gap_with_spin_orbit_eV": 0.0}, "structure": {"cell": {"a": 7.919, "b": 7.985, "c": 11.614}, "sites": [["Ag", "4e", 0, 0.25, 0.6177], ["In", "4a", 0, 0, 0], ["Sb", "4c", 0.25, 0.25, 0.25], ["Se", "8h", 0, 0.0028, 0.2409], ["Se", "8i", 0.235, 0.25, 0.0111]], "relaxed_in": "r²SCAN+rVV10", "starting_structure": "a calculated one from the Alexandria database"}, "ground_state": {"method": "r²SCAN+rVV10", "program": "dft", "energy_above_hull_meV_per_atom": 38, "band_gap_eV": 0.0, "band_gap_with_spin_orbit_eV": 0.0, "magnetic_order": "none"}, "notes_on_the_results": {"notes": ["When HSE06 is made self-consistent with spin–orbit coupling, there is still no gap."]}, "run_times": {"this_property": ["HSE06 single point with band energies (14 atoms, 48 k-points, bands at 5 k-points): 52 s on 16 vCPUs (AMD EPYC).", "HSE06 single point (14 atoms, 48 k-points): 31 s on 16 vCPUs (AMD EPYC).", "r²SCAN+SOC single point with band energies (14 atoms, 72 k-points, with a search for the band edges over many further k-points): 28 s on 16 vCPUs (AMD EPYC).", "HSE06+SOC single point with band energies (14 atoms, 48 k-points, bands at 3 k-points): 9.1 min on 16 vCPUs (AMD EPYC).", "r²SCAN single point (14 atoms, 3×3×3 k-mesh): 9 s on 4 vCPUs (AMD EPYC).", "r²SCAN single point (14 atoms, 245 k-points): 11 s on 16 vCPUs (AMD EPYC).", "r²SCAN single point with band energies (14 atoms, 5×5×5 k-mesh, bands at 102 k-points): 21 s on 16 vCPUs (AMD EPYC).", "Together these used 3.1 vCPU-hours."]}}